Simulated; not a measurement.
{"material": "amorphous Ge₃₃Sb₁₉Te₄₈", "family": "selector and phase-change alloys", "design": {"base": "Te", "second": "Ge", "second_percent": 33, "third": "Sb", "third_percent": 19, "fourth": null, "fourth_percent": 0}, "nominal_atomic_percent": {"Ge": 33.0, "Sb": 19.0, "Te": 48.0}, "method": "One cell of this glass, which learned potentials quenched from the melt and DFT then relaxed. One cell's values scatter about the glass's. The melts were cooled under a load, which was chosen to bring six trial glasses near their measured densities. So fast a quench leaves more disorder than a real glass has, and the composition may really crystallise or unmix. VASP then calculated the cells in r²SCAN+rVV10 at one k-point, without spin. A cell counts as relaxed if no force is over 0.15 eV/Å. A learned potential proposes how the ions follow a strain or a field, and directions in which it slides are pinned. That can leave one cell's modulus a fifth too high. The moduli are Voigt's averages, an upper bound. Neighbours are counted within 0.4 Å of the sum of their covalent radii but not across four-membered rings, and their means are over the atoms. The mean bond length averages each kind of bond's median. The formation energy is from the elements' crystals and molecules, whose runs had their own cutoff and k-meshes, with no correction. The electrons' responses are plain r²SCAN's. The spectrum is of independent electrons on a finer mesh, with the empty bands raised by HSE06's shift. Tauc's line is fitted where α is 100,000 to 400,000 per cm. The index is at 1550 nm, from that spectrum alone. The index leaves out the defects' absorption, below the Tauc gap or under 0.25 eV in r²SCAN. A nearly gapless cell's index can be a fifth from the others'.", "check_against_measurements": {"summary": "Against measurements on chalcogenide films and glasses, this method's mean error, and its root-mean-square error in a change, were: density 3% low and 4% (32 cases, and 1 with no value); Young's modulus 14% low and 20% (32 cases); index 7% high and 11% (18 cases); dielectric constant κ 4% high and 24% (8 cases, and 2 with no value); Tauc gap 22% low and 29% (27 cases). Over amorphous materials of all sorts, they were 1% high and 2% for 50 bond lengths, and 1% high and 13% for 53 coordination numbers. Between like materials the Tauc gap did no better than predicting no change. There were too few cases to judge dielectric constant κ. No formation energy or thermal conductivity was compared.", "properties": {"density": {"bar": "met", "least_change_taken_as_resolved": "10%"}, "Young's modulus": {"bar": "missed, with an error in a change of 20%, against a bar of 13% and 44% for predicting no change", "least_change_taken_as_resolved": "22%"}, "refractive index": {"bar": "missed, with an error in a change of 11%, against a bar of 3.5% and 22% for predicting no change", "least_change_taken_as_resolved": "13%"}, "mean bond length": {"bar": "missed, with an error in a change of 2.7% among films, against a bar of 2% and 22% for predicting no change", "least_change_taken_as_resolved": "4%"}, "mean coordination number": {"bar": "missed, with an error in a change of 13% (15% among films), against a bar of 10% and 69% for predicting no change", "least_change_taken_as_resolved": "17%"}}, "failed": {"Tauc gap, between like materials": "an error in a change of 29%, against a bar of 9% and 24% for predicting no change"}}, "atoms_in_the_cell": {"Ge": 34, "Sb": 20, "Te": 50}, "density_g_per_cm3": 5.612, "youngs_modulus_gpa": 25.75, "mean_coordination": 2.846, "mean_bond_length_angstrom": 2.75, "formation_energy_ev_per_atom": 0.061, "static_dielectric_constant": 35.438, "refractive_index": 5.095, "tauc_gap_ev": 0.498, "bulk_modulus_gpa": 20.01, "shear_modulus_gpa": 10.015, "electronic_dielectric_constant": 19.284, "hse06_gap_between_levels_at_gamma_ev": 0.778, "failures": [], "structure_from_the_learned_potential": {"cubic_cell_side_angstrom": 14.799, "positions_angstrom": {"Ge": [[14.384, 9.296, 7.951], [0.981, 14.052, 12.9], [0.048, 14.527, 2.337], [7.345, 8.054, 8.497], [1.722, 5.377, 4.1], [14.372, 6.523, 0.896], [13.204, 11.802, 8.131], [6.182, 12.604, 8.944], [10.084, 2.419, 10.803], [7.741, 8.507, 14.088], [12.501, 0.546, 5.497], [8.839, 6.991, 6.725], [13.765, 7.692, 11.896], [12.306, 1.62, 14.427], [6.987, 3.475, 7.819], [8.425, 9.431, 10.284], [0.635, 12.039, 11.471], [8.338, 0.894, 11.725], [0.182, 0.188, 6.151], [3.479, 9.368, 8.523], [6.975, 11.772, 6.705], [2.247, 13.162, 0.079], [10.48, 10.182, 1.765], [11.301, 4.943, 1.057], [4.887, 2.979, 6.309], [13.653, 10.48, 12.338], [2.488, 12.745, 6.948], [5.942, 0.271, 8.596], [6.638, 6.496, 3.418], [10.42, 10.064, 8.943], [2.822, 11.063, 12.442], [3.183, 7.468, 1.297], [9.956, 7.993, 2.8], [5.325, 8.886, 14.733]], "Sb": [[3.903, 11.216, 2.91], [12.296, 12.247, 3.856], [9.862, 10.899, 6.146], [5.506, 2.94, 14.275], [7.502, 0.621, 3.427], [7.317, 5.302, 11.569], [4.898, 1.766, 3.866], [0.581, 3.853, 12.713], [5.303, 5.812, 13.686], [8.614, 1.692, 14.42], [13.121, 10.532, 1.669], [3.431, 6.381, 11.612], [3.117, 0.485, 11.874], [0.948, 5.57, 8.829], [12.123, 3.716, 7.951], [5.724, 3.959, 2.243], [14.284, 3.908, 4.528], [11.573, 6.742, 6.718], [9.116, 7.503, 12.049], [7.233, 11.717, 11.245]], "Te": [[0.366, 13.352, 9.112], [5.682, 6.186, 9.38], [14.012, 1.101, 12.352], [2.88, 4.672, 1.82], [13.011, 12.284, 14.295], [4.995, 12.813, 5.209], [9.325, 11.968, 3.291], [3.501, 5.27, 6.109], [9.401, 10.55, 14.221], [1.891, 10.065, 6.433], [11.552, 6.123, 3.544], [9.055, 13.663, 10.215], [0.215, 3.138, 7.304], [10.999, 2.675, 5.563], [11.979, 1.277, 9.447], [11.083, 3.585, 12.976], [8.374, 6.658, 1.112], [4.467, 8.071, 3.565], [8.748, 2.972, 2.426], [6.15, 1.92, 10.664], [12.095, 7.339, 14.702], [11.921, 11.634, 10.557], [4.431, 13.101, 13.253], [9.437, 4.446, 9.281], [3.27, 14.052, 2.278], [11.164, 13.516, 7.005], [8.197, 8.596, 4.682], [4.75, 9.301, 12.071], [14.644, 6.948, 6.552], [2.642, 3.637, 10.759], [5.742, 9.388, 6.904], [0.986, 8.591, 10.192], [1.891, 10.539, 0.136], [13.584, 4.99, 10.672], [2.835, 1.955, 14.32], [1.13, 6.939, 13.538], [13.936, 3.951, 1.257], [6.619, 14.763, 0.748], [0.34, 12.781, 4.416], [6.073, 11.196, 1.154], [3.584, 1.089, 7.715], [7.882, 1.028, 7.014], [0.751, 7.697, 2.982], [3.677, 11.996, 9.319], [12.201, 9.466, 5.3], [10.515, 14.421, 14.292], [7.894, 4.82, 5.641], [1.134, 1.622, 4.007], [12.082, 0.203, 2.916], [11.816, 7.884, 9.3]]}}, "structure_relaxed_by_dft": {"cubic_cell_side_angstrom": 14.947, "positions_angstrom": {"Ge": [[14.574, 9.497, 7.995], [1.129, 14.162, 12.962], [14.874, 14.861, 2.15], [7.269, 8.288, 8.564], [1.765, 5.404, 4.08], [14.499, 6.617, 0.912], [12.919, 11.765, 8.58], [6.237, 12.796, 8.927], [10.259, 2.403, 11.105], [7.579, 8.659, 14.363], [12.605, 0.303, 5.534], [8.763, 7.244, 6.78], [13.836, 7.81, 11.96], [12.664, 1.586, 14.581], [7.082, 3.6, 7.893], [8.42, 9.65, 10.349], [0.673, 12.064, 11.663], [8.394, 0.882, 11.926], [0.178, 0.002, 6.106], [3.432, 9.648, 8.741], [6.915, 11.877, 6.652], [2.29, 13.158, 0.022], [10.562, 10.203, 1.856], [11.329, 5.03, 1.136], [5.08, 3.083, 6.26], [13.819, 10.541, 12.603], [2.339, 12.95, 7.084], [6.055, 0.36, 8.684], [6.812, 6.323, 3.309], [10.548, 10.302, 9.211], [2.937, 11.074, 12.487], [3.172, 6.758, 0.882], [9.933, 8.003, 2.845], [5.158, 9.344, 0.324]], "Sb": [[3.959, 11.671, 3.149], [12.573, 12.233, 3.893], [9.85, 11.084, 6.281], [5.607, 3.115, 14.29], [7.594, 0.501, 3.446], [7.585, 5.466, 11.606], [5.009, 1.71, 3.885], [0.595, 3.836, 12.66], [5.221, 5.958, 13.99], [8.802, 1.676, 14.566], [13.244, 10.449, 1.747], [3.564, 6.564, 11.738], [3.307, 0.38, 11.89], [1.025, 5.782, 8.825], [12.326, 3.678, 7.956], [5.866, 3.847, 2.177], [14.386, 4.068, 4.543], [11.472, 7.034, 6.868], [9.074, 7.857, 12.238], [7.142, 11.846, 11.269]], "Te": [[0.25, 13.181, 9.283], [5.83, 6.23, 9.495], [14.234, 1.013, 12.413], [2.864, 4.291, 1.934], [13.405, 12.325, 14.647], [4.909, 13.208, 5.428], [9.521, 12.044, 3.478], [3.626, 5.391, 5.974], [9.399, 10.672, 14.543], [1.834, 10.283, 6.493], [11.577, 6.179, 3.64], [9.108, 13.806, 10.398], [0.174, 3.259, 7.358], [11.302, 2.565, 5.518], [12.033, 1.333, 9.491], [11.549, 3.596, 13.098], [8.451, 6.66, 1.06], [4.754, 7.983, 2.723], [8.783, 2.916, 2.602], [6.22, 1.919, 10.81], [12.201, 7.41, 14.889], [11.863, 11.776, 11.173], [4.5, 13.142, 13.355], [9.511, 4.499, 9.703], [3.363, 14.286, 2.115], [11.065, 13.61, 7.165], [8.093, 8.712, 4.634], [4.846, 9.419, 11.729], [14.688, 7.129, 6.653], [2.744, 3.761, 10.831], [5.555, 9.535, 6.943], [0.954, 8.633, 10.281], [2.149, 10.501, 0.094], [13.815, 5.066, 10.626], [3.011, 1.909, 14.288], [1.044, 6.983, 13.626], [14.042, 4.069, 1.33], [6.933, 14.822, 0.678], [0.464, 13.011, 4.092], [6.265, 11.418, 1.604], [3.718, 1.217, 7.737], [8.007, 1.167, 7.146], [0.909, 7.724, 2.922], [3.692, 12.309, 9.378], [12.216, 9.526, 5.562], [10.775, 14.623, 14.341], [8.313, 4.842, 5.861], [0.921, 1.688, 4.066], [12.148, 14.89, 2.912], [11.709, 7.955, 9.536]]}}, "run_times": ["melt and quench on a learned NEP in LAMMPS, and an anneal on PET-MAD-S 1.6, 6 runs (96 to 104 atoms): 903 to 1,250 s each on 4 vCPUs (AMD EPYC, Intel Xeon).", "r²SCAN+rVV10 relaxation in VASP, 6 runs (96 to 104 atoms): 603 to 1,958 s each on 16 vCPUs (AMD EPYC, Intel Xeon).", "r²SCAN response to a field in VASP, with no result: 3,878 s on 16 vCPUs (Intel Xeon).", "r²SCAN+rVV10 elastic constants in VASP, 6 runs (96 to 104 atoms): 689 to 1,655 s each on 16 vCPUs (AMD EPYC, Intel Xeon).", "HSE06 levels in VASP, 4 runs (96 to 104 atoms): 128 to 210 s each on 16 vCPUs (AMD EPYC, Intel Xeon).", "r²SCAN optical spectrum in VASP, 4 runs (96 to 104 atoms): 410 to 841 s each on 16 vCPUs (AMD EPYC, Intel Xeon).", "r²SCAN response to a field in VASP, 3 runs (96 to 104 atoms): 1,737 to 5,728 s each on 16 vCPUs (AMD EPYC, Intel Xeon).", "r²SCAN+rVV10 force constants in VASP, 3 runs (96 to 104 atoms): 506 to 876 s each on 16 vCPUs (AMD EPYC, Intel Xeon)."]}